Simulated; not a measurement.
{"formula": "Cr3B4", "space_group": "Immm", "property": "relaxed structure and ground state", "method": {"name": "PBE", "program": "dft", "in_general": "The crystal is relaxed with density functional theory in a plane-wave PAW code, using PBE, a GGA functional, with spin. DFT starts from a learned potential's guess (PET-MAD or PET-OMat) where that lies near the starting structure, and from the starting structure too where the guess goes far. A few collinear magnetic orders are tried wherever a moment survives, and the relaxation keeps the starting symmetry unless such an order lowers it. All this is at 0 K, for perfectly ordered crystals, without zero-point energy, spin–orbit coupling, a Hubbard U or long-range dispersion forces."}, "values": {"volume_Å3_per_atom": 7.97, "density_g_per_cm3": 5.93, "formation_energy_eV_per_atom": -0.464, "band_gap_eV": 0.0, "magnetic_order": "none"}, "structure": {"cell": {"a": 2.938, "b": 2.919, "c": 13.015}, "sites": [["Cr", "2a", 0, 0, 0], ["Cr", "4j", 0.5, 0, 0.1858], ["B", "4i", 0, 0, 0.4336], ["B", "4j", 0.5, 0, 0.36]], "relaxed_in": "PBE", "starting_structure": "a measured one from the Crystallography Open Database", "before_relaxation": {"space_group": "Immm", "cell": {"a": 2.952, "b": 2.986, "c": 13.02}, "sites": [["Cr", "2a", 0, 0, 0], ["Cr", "4j", 0.5, 0, 0.1861], ["B", "4i", 0, 0, 0.4351], ["B", "4j", 0.5, 0, 0.3607]]}}, "measured": ["Measured at an unlisted temperature: a = 2.952 Å, b = 2.986 Å and c = 13.020 Å (Acta Chemica Scandinavica, 1961; COD 1511725). The relaxed volume is 2.7% smaller. In the measured cell, the relaxed fractional coordinates put every atom within 0.02 Å of its measured place."], "notes_on_the_results": {"notes": ["Relaxed Cr₃B₄: space group Immm, 7 atoms in the primitive cell, 7.97 Å³ per atom, 5.93 g/cm³", "Neighbours: Cr1 has 12 B (8 at 2.24 and 4 at 2.33 Å) and 8 Cr (4 at 2.83, 2 at 2.92 and 2 at 2.94 Å). Cr2 has 7 B (2 at 2.13, 4 at 2.15 and 1 at 2.27 Å) and 10 Cr at 2.66 to 2.94 Å. B1 has 3 B (1 at 1.73 and 2 at 1.75 Å) and 6 Cr (2 at 2.13 and 4 at 2.24 Å). B2 has 2 B at 1.75 Å (114° apart) and 7 Cr (4 at 2.15, 1 at 2.27 and 2 at 2.33 Å).", "Formation energy: −0.464 eV per atom, from antiferromagnetic bcc Cr (space group Im-3m) and α-rhombohedral B (space group R-3m).", "Magnetism: no moments. No lower state came from starting with parallel or opposed spins.", "Band gap (PBE): none, so it is a metal. The density of states at the Fermi level, averaged over about 0.1 eV, is 0.68 per eV per atom."]}, "run_times": {"this_calculation": ["PBE single point, 17 runs: from 4 s (7 atoms, 576 k-points, light settings) to 10 s (14 atoms, 288 k-points, spin-polarised, light settings) on 4 vCPUs (AMD EPYC), summing to 1.9 min.", "PBE single point, 3 runs (14 atoms, spin-polarised, light settings): from 5 s to 6 s (both of those: 288 k-points) on 16 vCPUs (AMD EPYC), summing to 16 s.", "PBE relaxation (7 atoms, 675 k-points, 7 steps): 8 s on 4 vCPUs (AMD EPYC).", "PBE relaxation, 2 runs (14 atoms, 288 k-points, spin-polarised): 14 s (9 steps) and 19 s (8 steps) on 16 vCPUs (AMD EPYC).", "PBE single point with band energies (7 atoms, 800 k-points, bands at 623 k-points): 9 s on 4 vCPUs (AMD EPYC).", "Together these used 22 vCPU-minutes."]}}